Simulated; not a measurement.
{"formula": "C18H18Cl2N2", "space_group": "P2_1/c", "property": "band gap", "method": {"name": "HSE06, without phonons or spin–orbit coupling, but for the values that name the coupling", "program": "dft", "known_error": ""}, "notes": ["HSE06's band edges were sought on its k-mesh, at points where the ground state's bands lie at or near their edges, and where its own levels pointed to a narrower gap. So a place that symmetry doesn't fix is usually taken from those bands, and is only rough.", "Coordinates of k are in the reciprocal axes of the conventional cell."], "values": {"band_gap_eV": 3.46, "gap_type": "indirect", "valence_top_at": "zone-boundary point k = (0.5, 0, 0)", "conduction_bottom_at": "near k = (0.5, 0.42, 0)", "least_direct_gap_eV": 3.54, "least_direct_gap_at": "near k = (0.5, 0.25, 0)", "band_gap_with_spin_orbit_eV": 3.46}, "structure": {"cell": {"a": 7.589, "b": 7.131, "c": 15.94, "beta": 114.91}, "sites": [["C", "4e", 0.0156, 0.0796, 0.0326], ["C", "4e", 0.1159, 0.7453, 0.5025], ["C", "4e", 0.1803, 0.5352, 0.7927], ["C", "4e", 0.2115, 0.1985, 0.1805], ["C", "4e", 0.2336, 0.1539, 0.2706], ["C", "4e", 0.2684, 0.1253, 0.6617], ["C", "4e", 0.3063, 0.205, 0.8369], ["C", "4e", 0.3421, -0.0096, 0.7304], ["C", "4e", 0.3607, 0.0289, 0.8192], ["H", "4e", 0.0483, 0.528, 0.8043], ["H", "4e", 0.1017, 0.6587, 0.947], ["H", "4e", 0.0813, 0.6802, 0.0536], ["H", "4e", 0.1534, 0.6318, 0.7357], ["H", "4e", 0.266, 0.6981, 0.5386], ["H", "4e", 0.2559, 0.0966, 0.5927], ["H", "4e", 0.2956, 0.5909, 0.8558], ["H", "4e", 0.3842, 0.6459, 0.2149], ["H", "4e", 0.4177, 0.574, 0.374], ["N", "4e", 0.1519, 0.0578, 0.1139], ["Cl", "4e", 0.3311, 0.249, 0.4491]], "relaxed_in": "r²SCAN+rVV10", "starting_structure": "a measured one from the Crystallography Open Database"}, "ground_state": {"method": "r²SCAN+rVV10", "program": "dft", "energy_above_hull_meV_per_atom": 238, "band_gap_eV": 2.57, "magnetic_order": "none"}, "notes_on_the_results": {"notes": ["Spin–orbit coupling doesn't change the gap in r²SCAN on this structure, and so is taken not to change HSE06's.", "The remaining notes are on the crystal's structure and ground state.", "Its volume ends 9% smaller than in the measured structure from which it began. The calculation leaves out thermal and zero-point expansion."]}, "run_times": {"this_property": ["HSE06 single point with band energies (80 atoms, 12 k-points, bands at 8 k-points): 62 s on 32 vCPUs (Intel Xeon).", "r²SCAN single point, 2 runs (80 atoms): 15 s (12 k-points) and 29 s (48 k-points) on 16 vCPUs (Intel Xeon).", "r²SCAN single point with band energies, 3 runs (80 atoms, 12 k-points): from 14 s (bands at 9 k-points) to 24 s (bands at 27 k-points) on 16 vCPUs (Intel Xeon), summing to 55 s.", "r²SCAN+SOC single point with band energies (80 atoms, 12 k-points, with a search for the band edges over many further k-points): 14 s on 16 vCPUs (AMD EPYC).", "Together these used 63 vCPU-minutes.", "Of these, the runs added for a study of the band edges with spin–orbit coupling (methods run: r²SCAN, r²SCAN+SOC) used 30 vCPU-minutes.", "A calculation may also rest on runs that weren't added for it."]}}